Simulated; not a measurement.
{"formula": "YV2Al4", "space_group": "I4/mmm", "property": "relaxed structure and formation energy", "method": {"name": "r²SCAN", "program": "dft", "known_error": "On magnetic metals in our tests, it missed measured formation enthalpies by 0.08 eV per atom and volumes by 2% on average. Its competing phases and elements may have used any of our builds. Put on one zero, their energies agreed within 0.13 meV per atom in nine of ten, but about one magnetic run in fifty ended in another state."}, "notes": ["A learned potential took the relaxation's first steps, and DFT finished it. No distortion of lower symmetry was looked for, except any that an order of spins or orbitals brings, so the crystal may be unstable against one.", "In our tests the cohesive energies of 22 transition metals missed by 0.4 eV per atom on average, and a compound carries its elements' errors in proportion.", "The states at the Fermi level are averaged over about 0.1 eV.", "The formation energy is relative to hcp Y (ferromagnetic in r²SCAN, unlike the real metal; the moments lower that metal by about 40 meV per Y atom), bcc V and fcc Al.", "Our list of phases has no other structure of this formula, so none was compared."], "caution": "Some of these results are doubtful; see the notes after them.", "values": {"formation_energy_eV_per_atom": -0.44, "energy_above_hull_meV_per_atom": 10, "cohesive_energy_eV_per_atom": 4.42, "band_gap_eV": 0.0, "states_at_fermi_level_per_eV_per_atom": 0.44, "unenhanced_sommerfeld_coefficient_mJ_per_K2_per_mol_of_atoms": 1.04, "density_g_per_cm3": 4.14, "volume_Å3_per_atom": 17.13, "magnetic_order": "antiferromagnetic", "kind_of_order_is_decided_in_this_method": true, "net_moment_μB_per_formula_unit": 0.0, "dimensions_of_bonding": 3, "is_polar": false, "nearest_neighbours_Å": {"Al–Al": 2.64, "V–V": 2.64, "Y–Al": 2.9}, "neighbours": {"Y": "12 Al (4 at 2.90 and 8 at 3.23 Å)", "V": "2 V at 2.64 Å and 8 Al at 2.77 Å", "Al": "4 Al (2 at 2.64 and 2 at 2.83 Å), 4 V at 2.77 Å and 3 Y (1 at 2.90 and 2 at 3.23 Å)"}, "shortest_distances_of_other_pairs_Å": {"Y–V": 3.62}, "lowest_mixture_of_other_formulas": [{"formula": "VAl", "space_group": "P2_1/m", "share_of_atoms": 0.571, "formation_energy_eV_per_atom": -0.351, "structure_is_from": "OQMD"}, {"formula": "YAl2", "space_group": "Fd-3m", "share_of_atoms": 0.429, "formation_energy_eV_per_atom": -0.581, "structure_is_from": "the Materials Project"}], "energy_above_that_mixture_meV_per_atom": 10}, "structure": {"cell": {"a": 6.743, "c": 5.276}, "sites": [["Y", "2a", 0, 0, 0], ["V", "4d", 0, 0.5, 0.25], ["Al", "8h", 0.3039, 0.3039, 0]], "relaxed_in": "r²SCAN", "before_relaxation": {"source": "a calculated one, made by putting other elements into a structure from the Materials Project or the Crystallography Open Database and relaxing it with the learned potential PET-OMat", "space_group": "I4/mmm", "cell": {"a": 6.786, "c": 5.126}, "sites": [["Y", "2a", 0, 0, 0], ["V", "4d", 0, 0.5, 0.25], ["Al", "8h", 0.3027, 0.3027, 0]]}}, "notes_on_the_results": {"notes": ["The hull is built from a list of measured and predicted phases of these elements, in the same method. Most of those were relaxed by a learned potential and then loosely by DFT, which in a few left the potential's cell as it was. Where a further search of such a phase's structure and magnetic order ended lower and lowers the hull, that result counts.", "Only some starts reach its moments, and DFT often gives such a metal moments that the real one lacks, so this one's may not be real."]}, "run_times": {"relaxation_and_ground_state": ["r²SCAN single point, 17 runs: from 5 s (7 atoms, 7×7×7 k-mesh, light settings) to 35 s (14 atoms, 128 k-points, spin-polarised, light settings) on 4 vCPUs (AMD EPYC), summing to 3.6 min.", "r²SCAN single point, 6 runs (14 atoms, spin-polarised): from 8 s (160 k-points, light settings) to 17 s (180 k-points, light settings) on 16 vCPUs (AMD EPYC), summing to 72 s.", "r²SCAN relaxation, 2 runs (7 atoms, 6 steps): 9 s (320 k-points) and 10 s (7×7×7 k-mesh) on 4 vCPUs (AMD EPYC).", "r²SCAN relaxation (14 atoms, 160 k-points, spin-polarised, 6 steps): 14 s on 16 vCPUs (AMD EPYC).", "r²SCAN single point with band energies (14 atoms, 360 k-points, bands at 118 k-points, spin-polarised): 17 s on 16 vCPUs (AMD EPYC).", "Together these used 43 vCPU-minutes."]}}